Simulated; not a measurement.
{"property": "local vibrational modes of a defect", "host": "germanium", "formula": "Ge", "defect": "Ga on a site of Ge paired with an interstitial O", "symbol": "Ga_Ge–O_i", "charge": "-1", "space_group_of_the_host": "Fd-3m", "series": ["Local modes of an interstitial O paired with another defect, in germanium", "Local modes of Ga_Ge–O_i in germanium, by charge", "Local modes of Ga_Ge–O_i(-1) across hosts"], "method": "Every value is calculated by DFT, and not measured, in the plane-wave PAW program VASP 6.6.1, and is in the meta-GGA r²SCAN unless it's under another method's name. The cell has 64 sites, on the measured lattice (at 298 K, doi:10.1107/S0021889875010965), with a shifted 2×2×2 k-mesh, a cutoff of 500 eV and the PAW files Ga_d_GW, Ge_d and O_GW_new. Its charge has a uniform background, and its forces no correction for that. Each run began with a rough one in PBEsol, from neutral atoms, whose mismatch in charge can set off a BRMIX warning there. The form and spin that it starts from were the lowest at this charge in HSE06, in a search of many sites, shapes and spins in our DFT code, on an earlier build, in which this charge is stable for some Fermi levels. That leaves out states whose carrier spreads into the host's bands. Such a search misses a lower form in about 4% of cases. r²SCAN relaxed that start, and moved the light atom (O#1) by ±0.02 Å along three axes. The other force constants began as the perfect supercell's in r²SCAN, with guessed springs for new bonds. Those that a local mode needs were then calculated, by further moves along it, until at least 95% of it lay along calculated moves. That analysis is by our own code. To compare methods, r²SCAN, the screened hybrid HSE06 and the GGAs PBEsol and RPBE were each set to relax the defect in a cell of 64 sites with one k-point, and to move it there along the highest of those modes, up to three (only the highest of a degenerate set), allowing for a small change in their shape. All keep that one lattice. Each method's own would change its values. There is no dispersion term, spin–orbit coupling, temperature or zero-point expansion of the lattice.", "lab_check": "For modes of heavier atoms, r²SCAN passed a check against 45 measured lines in semiconductors, with none in an oxide. It found no mode for one. Its harmonic values of the rest were 2.0% off on average and 9% at worst, and its changes between defects in one host were 8% off, with the right sign in 269 of the 270 that were over 3%. HSE06 was about 2% off, and PBEsol and RPBE 3 to 4% too low. Over both H and heavier atoms, 45 isotope shifts were 4.6% off. Most of the measured lines were read in abstracts, reviews and tables, and no mode in a gap of the host's bands was among them.", "known_error": "No larger cell was tried in this host. In silicon, a cell of this size with this k-mesh mostly gave wavenumbers up to 3% lower than one of 216 sites, and another structure for H beside Pt or Ag. Harder PAW files at 950 eV changed 115 defects' modes by 0.5% on average and 7% at most. Moving every atom changed three defects' by at most 0.2%. A mode near a band's edge can count as local in one cell and not in another, and one can be missed if it's weakly localised, above all in a gap, or if it lies mostly on a displaced neighbour. Under 1,000 cm⁻¹ HSE06's values, which come from its forces, are now and then rough. ", "definitions": "A local mode here lies outside the perfect crystal's phonon bands (over 1% above their top, or in a gap and 2.5% clear of them), and has at least 30% of its kinetic energy on the light atoms and their neighbours. The defect's other atoms may have modes of their own, which are given apart, and only where they were calculated and lie over 2% above the bands. The point group is that of the atoms within about 3 Å of the defect, to 0.05 Å. Modes that it makes degenerate are given as one, at their mean, since the cell's shape and its k-points can split them, and can lower the point group too. Wavenumbers are harmonic unless they're called anharmonic, and are for each element's commonest isotope. Whether a mode shows in infrared absorption or Raman scattering isn't calculated. A light atom's force constants and own wavenumbers are with every other atom held, along its three principal axes, and aren't lines of a spectrum. Its quartiles are those of the wavenumbers among which its kinetic energy along that axis is shared once all atoms move. Inside the host's bands these are rough, since they rest mostly on the perfect crystal's force constants, and are no sharp lines. A small v is a vacancy.", "structure_in_r²SCAN": {"shape": "One O lies between the sites, with 2 Ge at 1.77 to 1.79 Å. One Ga lies on a 4-fold site of Ge, with 4 Ge at 2.40 to 2.43 Å. Those two atoms are 3.71 Å apart. Of the host's other atoms, these have drawn apart: Ge–Ge from 2.45 to 3.25 Å.", "point_group": "C1, but within 0.15 Å of Cs", "atoms_Å": {"O#1": "0.000 0.000 0.000", "Ge#2": "0.630 1.516 0.672", "Ge#3": "-1.269 -0.315 -1.228", "Ga#4": "-2.455 1.403 -2.408"}, "largest_force_left_eV/Å": 0.005}, "electrons_in_r²SCAN": {"net_spin_μB": 0, "least_gap_within_one_spin_at_the_k_point_eV": 0.81, "energies_of_other_net_spins_above_it_unrelaxed_with_64_sites_and_one_k_point_eV": {"2 μB": 0.91}}, "top_of_the_host's_phonon_bands_in_r²SCAN": "297 cm⁻¹, from the force constants of a perfect cell of 216 sites.", "local_modes": [{"r²SCAN_wavenumber_cm⁻¹": 827, "degeneracy": 1, "lies": "178% above the host's phonon bands", "motion": "O#1 moves to and fro between Ge#2 and Ge#3, lengthening one distance as it shortens the other: an asymmetric stretch.", "shares_of_its_kinetic_energy": {"O#1": 0.91, "Ge#2": 0.05, "Ge#3": 0.04}, "moves_for_a_longest_of_1": {"O#1": "-0.57 -0.58 -0.57", "Ge#2": "0.04 0.10 0.04", "Ge#3": "0.07 0.01 0.06"}, "changes_of_bonds_with_those_moves": {"O#1–Ge#2": 1.03, "O#1–Ge#3": -1.0}, "direction_of_O#1's_move": "1° from a ⟨111⟩ direction", "isotopes_in_r²SCAN": [{"change": "¹⁸O in place of ¹⁶O at O#1", "wavenumber_cm⁻¹": 784, "shift_cm⁻¹": -43.0}], "by_method_with_64_sites_and_one_k_point_cm⁻¹": {"r²SCAN": 822, "HSE06": 842, "PBEsol": 771, "RPBE": 752}, "methods'_range_as_%_of_their_mean": 11.3}, {"r²SCAN_wavenumber_cm⁻¹": 453, "degeneracy": 1, "lies": "53% above the host's phonon bands", "shares_of_its_kinetic_energy": {"O#1": 0.6, "Ge#3": 0.21, "Ge#2": 0.18}, "moves_for_a_longest_of_1": {"O#1": "0.45 -0.80 0.39", "Ge#2": "0.07 0.23 0.08", "Ge#3": "-0.20 0.00 -0.19"}, "changes_of_bonds_with_those_moves": {"O#1–Ge#2": 0.63, "O#1–Ge#3": 0.71}, "direction_of_O#1's_move": "18° from a ⟨111⟩ direction", "isotopes_in_r²SCAN": [{"change": "¹⁸O in place of ¹⁶O at O#1", "wavenumber_cm⁻¹": 437, "shift_cm⁻¹": -15.2}], "by_method_with_64_sites_and_one_k_point_cm⁻¹": {"r²SCAN": 449, "HSE06": 449, "PBEsol": 438, "RPBE": 440}, "methods'_range_as_%_of_their_mean": 2.4}], "light_atoms_in_r²SCAN": [{"atom": "O#1", "neighbours_Å": {"Ge#2": 1.774, "Ge#3": 1.794}, "angle_between_them_°": 131, "principal_axes": [{"axis": "-0.57 -0.58 -0.58", "force_constant_eV/Å²": 36.7, "own_wavenumber_cm⁻¹": 790, "quartiles_cm⁻¹": [830, 830, 830]}, {"axis": "0.44 -0.81 0.38", "force_constant_eV/Å²": 8.08, "own_wavenumber_cm⁻¹": 371, "quartiles_cm⁻¹": [180, 450, 450]}, {"axis": "-0.69 -0.03 0.72", "force_constant_eV/Å²": 0.79, "own_wavenumber_cm⁻¹": 116, "quartiles_cm⁻¹": [30, 130, 130]}]}], "bonds_by_method_with_64_sites_and_one_k_point_Å": {"mean from O#1 to Ge#2 and Ge#3": {"r²SCAN": 1.784, "HSE06": 1.772, "PBEsol": 1.795, "RPBE": 1.809}}, "host_crystal": {"primitive_cell_Å": ["0.0000 2.8289 -2.8289", "-2.8285 -2.8288 0.0000", "0.0000 2.8289 2.8289"], "supercell_matrices": {"64 sites": [[2, 4, 2], [2, 0, 2], [2, 0, -2]]}}, "run_times": ["r²SCAN relaxation, force constants and local modes, in VASP, in the small cell, on a 2×2×2 k-mesh (65 atoms): 7,347 s on 32 vCPUs (AMD EPYC).", "r²SCAN relaxation and displacements, in VASP, in the small cell (65 atoms): 2,426 s on 16 vCPUs (AMD EPYC).", "HSE06 relaxation and displacements, in VASP, in the small cell (65 atoms): 3,551 s on 32 vCPUs (AMD EPYC).", "PBEsol relaxation and displacements, in VASP, in the small cell (65 atoms): 833 s on 16 vCPUs (AMD EPYC).", "RPBE relaxation and displacements, in VASP, in the small cell (65 atoms): 918 s on 16 vCPUs (AMD EPYC).", "r²SCAN single point at another spin, in VASP, in the small cell (65 atoms): 429 s on 32 vCPUs (AMD EPYC)."]}